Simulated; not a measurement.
{"formula": "CsCeZn2Br8", "space_group": "R-3", "property": "refractive index and optical absorption", "method": {"name": "r²SCAN+U by independent particles, moved to HSE06's gap, without excitons, local fields, phonons or spin–orbit coupling", "program": "dft", "known_error": "We have no test on magnets, and in our tests on 54 other crystals with direct gaps over 1.2 eV, it missed the refractive index measured below the gap by 3% on average."}, "notes": ["In a magnet one shift for all transitions is crude, and those within an ion's own shell, which colour many such crystals, are missing. r²SCAN+U misplaces the f levels of Ce, so the transitions from or to them are unreliable.", "Spin–orbit coupling, which is left out, splits a partly filled f shell, and may change the gap and this spectrum markedly.", "The onsets share the error of HSE06's gap. We have no test on such magnets, and in our tests on 44 magnetic insulators of 3d metals HSE06 missed the measured gap by 0.7 eV on average.", "Coordinates of k are in the reciprocal axes of the conventional cell.", "The remaining notes are on the crystal's structure and ground state.", "In our tests on UO₂, CeO₂ and CeF₃, the gap in r²SCAN+U was about 1 to 3 eV too narrow (against the measured gaps in Chen and Kaltsoyannis, J. Phys. Chem. C 126, 11426, 2022; Lukens et al., Chemical Science, 2023; and Itoh et al., Journal of Luminescence, 2009).", "r²SCAN+U can choose the wrong magnetic order, or give one to a crystal that really has none."], "caution": "Some of these results are doubtful; see the notes after them.", "structure": {"cell": {"a": 6.902, "c": 30.203}, "sites": [["Cs", "3a", 0, 0, 0], ["Ce", "3b", 0, 0, 0.5], ["Zn", "6c", 0, 0, 0.2526], ["Br", "6c", 0, 0, 0.3295], ["Br", "18f", 0.0049, 0.3479, 0.5566]], "relaxed_in": "r²SCAN+U (U = 1 eV on Ce)", "starting_structure": "a calculated one from the Alexandria database"}, "values": {"refractive_index_at_long_wavelengths": 1.74, "electronic_permittivity": 3.03, "refractive_index_at_589_nm": 1.77, "refractive_index_at_589_nm_by_polarisation": {"across c": 1.76, "along c": 1.78}, "birefringence_at_long_wavelengths": 0.013, "birefringence_at_589_nm": 0.015, "abbe_number": 40, "onset_of_direct_absorption_at_1_per_μm_eV": 4.61, "onset_above_band_gap_eV": 0.4, "onset_of_direct_absorption_at_10_per_μm_eV": 6.17, "direct_absorption_at_589_nm_per_μm": 0, "efficiency_of_an_ideal_solar_cell_0.5_μm_thick_by_direct_absorption_percent": 0.0}, "ground_state": {"method": "r²SCAN+U", "program": "dft", "energy_above_hull_meV_per_atom": 37, "magnetic_order": "ferromagnetic", "kind_of_order_is_decided_in_this_method": false}, "notes_on_the_results": {"notes": ["Every transition is moved up by 2.09 eV, which makes the least direct gap 4.22 eV, as in HSE06. That is also its band gap, to within 0.02 eV.", "The transition across r²SCAN+U's least direct gap, at the zone-boundary point k = (0.5, 0, 0.5), is forbidden or nearly so: its Kane energy 2|p|²/m is under 0.01 eV. The first transition at that point whose mean Kane energy is 1 eV or more lies 2.78 eV higher.", "Direct absorption that is under 1 per μm, but can still matter in a thick piece, begins at the least direct gap of 4.22 eV.", "Some polarisation reaches 1 per μm at 4.57 eV, but from 4.87 to 5.12 eV none does, and only at 5.13 eV do they all. By axis, it is first reached at 5.13 eV across c and 4.57 eV along c. In between, the strongest absorption falls back to 0.14 per μm, at 4.72 eV.", "Up to 11 eV, the mean ε₂, smoothed by 0.1 eV, has peaks of 3.1 at 7.4 eV, 3.3 at 8.5 eV and 4.3 at 10.3 eV.", "A weaker band lies below the main absorption, and the onset at 1 per μm may be either's.", "The remaining notes are on the crystal's structure and ground state.", "The magnetic order is undecided, since the lowest states are too close to rank with confidence."]}, "run_times": {"this_property": ["HSE06 single point with band energies (12 atoms, 25 k-points, bands at 3 k-points, spin-polarised): 8.4 min on 16 vCPUs (Intel Xeon).", "r²SCAN+U single point with independent-particle optics, 2 runs (12 atoms, 108 k-points, spin-polarised): 33 s (1 k-point for the optics, 37 empty bands) and 10 min (84 empty bands, k·p interpolation between the k-points) on 16 vCPUs (Intel Xeon).", "Together these used 5.1 vCPU-hours."]}}